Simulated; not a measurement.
{"formula": "LaNiCuIn5", "space_group": "Imm2", "property": "relaxed structure and formation energy", "method": {"name": "r²SCAN", "program": "dft", "known_error": "On alloys and other crystals with few anions or none in our tests, it missed measured formation enthalpies by 0.05 eV per atom and volumes by 1.5% on average. Its competing phases and elements may have used any of our builds. Put on one zero, their energies agreed within 0.13 meV per atom in nine of ten, but about one magnetic run in fifty ended in another state."}, "notes": ["A learned potential took the relaxation's first steps, and DFT finished it. No distortion of lower symmetry was looked for, except any that an order of spins or orbitals brings, so the crystal may be unstable against one.", "The hull is built from a list of measured and predicted phases of these elements, in the same method. Most of those were relaxed by a learned potential and then loosely by DFT, which in a few left the potential's cell as it was.", "In our tests the cohesive energies of 22 transition metals missed by 0.4 eV per atom on average, and a compound carries its elements' errors in proportion.", "The states at the Fermi level are averaged over about 0.1 eV.", "A label such as In1 counts that element's sites, in the structure's order.", "Our list of phases has no other structure of this formula, so none was compared."], "structure": {"cell": {"a": 4.319, "b": 7.728, "c": 10.467}, "sites": [["La", "2a", 0, 0, 0], ["Ni", "2b", 0, 0.5, 0.2417], ["Cu", "2b", 0, 0.5, 0.7496], ["In", "2b", 0, 0.5, -0.0012], ["In", "4d", 0, 0.1917, 0.657], ["In", "4d", 0, 0.2009, 0.3478]], "relaxed_in": "r²SCAN", "before_relaxation": {"source": "a calculated one from the Open Quantum Materials Database", "space_group": "Imm2", "cell": {"a": 4.344, "b": 7.814, "c": 10.542}, "sites": [["La", "2a", 0, 0, 0], ["Ni", "2b", 0, 0.5, 0.2451], ["Cu", "2b", 0, 0.5, 0.7502], ["In", "2b", 0, 0.5, 0.0007], ["In", "4d", 0, 0.1925, 0.6567], ["In", "4d", 0, 0.2009, 0.3492]]}}, "values": {"formation_energy_eV_per_atom": -0.337, "energy_above_hull_meV_per_atom": 48, "cohesive_energy_eV_per_atom": 3.4, "band_gap_eV": 0.0, "states_at_fermi_level_per_eV_per_atom": 0.37, "unenhanced_sommerfeld_coefficient_mJ_per_K2_per_mol_of_atoms": 0.86, "density_g_per_cm3": 7.94, "volume_Å3_per_atom": 21.84, "magnetic_order": "none", "dimensions_of_bonding": 3, "is_polar": true, "nearest_neighbours_Å": {"Ni–In": 2.54, "Cu–In": 2.57, "La–Cu": 3.39}, "neighbours": {"La": "2 Cu at 3.39 Å, 2 Ni at 3.46 Å and 14 In at 3.54 to 3.96 Å", "Ni": "7 In (1 at 2.54, 2 at 2.56 and 4 at 2.76 Å) and 2 La at 3.46 Å", "Cu": "7 In (2 at 2.57, 1 at 2.61 and 4 at 2.85 Å) and 2 La at 3.39 Å", "In1": "1 Ni at 2.54 Å, 1 Cu at 2.61 Å (Ni–In–Cu 180°), 8 In (4 at 3.09 and 4 at 3.10 Å) and 2 La at 3.86 Å", "In2": "1 Cu at 2.57 Å, 2 Ni at 2.76 Å, 6 In at 2.96 to 3.24 Å and 3 La (2 at 3.61 and 1 at 3.88 Å)", "In3": "1 Ni at 2.56 Å, 2 Cu at 2.85 Å, 6 In at 3.06 to 3.24 Å and 2 La at 3.54 Å"}, "lowest_mixture_of_other_formulas": [{"formula": "LaNiIn4", "space_group": "Cmcm", "share_of_atoms": 0.75, "formation_energy_eV_per_atom": -0.494, "structure_is_from": "the Materials Project"}, {"formula": "CuIn", "space_group": "P6/mmm", "share_of_atoms": 0.25, "formation_energy_eV_per_atom": -0.061, "structure_is_from": "Alexandria"}], "energy_above_that_mixture_meV_per_atom": 48}, "notes_on_the_results": {"notes": ["The formation energy is relative to double hcp La, ferromagnetic fcc Ni, fcc Cu and tetragonal In.", "No lower state came from starting with parallel or opposed spins."]}, "run_times": {"relaxation_and_ground_state": ["The learned potential PET-OMat, first guess at the structure, which DFT may not use (8 atoms): 8 s on 4 vCPUs (AMD EPYC).", "r²SCAN single point, 7 runs (8 atoms): from 14 s (256 k-points, light settings) to 24 s (540 k-points) on 4 vCPUs (AMD EPYC), summing to 2.2 min.", "r²SCAN single point, 3 runs (16 atoms, spin-polarised, light settings): from 21 s (96 k-points) to 29 s (128 k-points) on 16 vCPUs (AMD EPYC), summing to 76 s.", "r²SCAN relaxation (8 atoms, 288 k-points, 5 steps): 10 s on 16 vCPUs (AMD EPYC).", "r²SCAN single point with band energies (8 atoms, 288 k-points, bands at 228 k-points): 16 s on 16 vCPUs (AMD EPYC).", "Together these used 37 vCPU-minutes."]}}